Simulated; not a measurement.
{"formula": "SrSeF6", "space_group": "R-3m", "property": "infrared spectrum", "method": {"name": "r²SCAN, from the harmonic vibrations at Γ and the Born charges", "program": "dft", "known_error": "In our tests of r²SCAN on 200 measured infrared and Raman lines of 41 crystals, half of the frequencies were within 1.6% and nine in ten within 7%, soft ones worst, but no intensity was compared with a measurement."}, "notes": ["By symmetry, the optical modes are 2A1g + 3Eg, seen in Raman spectra alone; 3A2u + 4Eu, seen in infrared spectra alone; and A1u + A2g, seen in neither.", "Only a few kinds of bond are examined in naming a mode's motion, so it may also stretch others.", "The lines are at their harmonic, transverse frequencies, and a negative one is imaginary. Stability away from Γ wasn't calculated. Intensities are areas, averaged over directions and for a mole of the formula as it's written. A relative one has the largest as 100, and is null where symmetry forbids the line. Brackets give the direction of the field that is absorbed. Only the main shares of the kinetic energy are given.", "The remaining notes are on the crystal's structure and ground state.", "The gap of a halide in r²SCAN is typically 25 to 35% too narrow, by our tests."], "caution": "Some of these results are doubtful; see the notes after them.", "structure": {"cell": {"a": 7.254, "c": 7.093}, "sites": [["Sr", "3a", 0, 0, 0], ["Se", "3b", 0, 0, 0.5], ["F", "18h", 0.1203, 0.8797, 0.6714]], "relaxed_in": "r²SCAN", "starting_structure": "a calculated one from the Alexandria database"}, "values": {"infrared_active_lines": 7, "strongest_line_cm-1": null, "as_calculated_for_the_unstable_structure": {"strongest_line_cm-1": 362, "its_intensity_km_per_mol": 1540, "total_intensity_km_per_mol": 3432, "highest_polar_longitudinal_frequency_cm-1": 542, "lines": [{"frequency_cm-1": -147, "symmetry": "Eu (⊥ c)", "relative_intensity": 18, "raman_active": false, "kinetic_energy": "F 95%", "motion": "bends SeF₆ groups"}, {"frequency_cm-1": -60, "symmetry": "A2g", "relative_intensity": null, "raman_active": false, "kinetic_energy": "F 100%", "motion": "turns SeF₆ groups"}, {"frequency_cm-1": -23, "symmetry": "A2u (∥ c)", "relative_intensity": 42, "raman_active": false, "kinetic_energy": "F 55%, Sr 44%"}, {"frequency_cm-1": 94, "symmetry": "Eu (⊥ c)", "relative_intensity": 17, "raman_active": false, "kinetic_energy": "Sr 67%, F 26%"}, {"frequency_cm-1": 132, "symmetry": "Eg", "relative_intensity": null, "raman_active": true, "kinetic_energy": "F 100%", "motion": "turns SeF₆ groups"}, {"frequency_cm-1": 161, "symmetry": "A2u (∥ c)", "relative_intensity": 2, "raman_active": false, "kinetic_energy": "F 79%, Sr 20%"}, {"frequency_cm-1": 225, "symmetry": "Eu (⊥ c)", "relative_intensity": 1, "raman_active": false, "kinetic_energy": "F 91%", "motion": "bends SeF₆ groups"}, {"frequency_cm-1": 234, "symmetry": "A1u", "relative_intensity": null, "raman_active": false, "kinetic_energy": "F 100%", "motion": "bends SeF₆ groups"}, {"frequency_cm-1": 240, "symmetry": "A1g", "relative_intensity": null, "raman_active": true, "kinetic_energy": "F 100%", "motion": "bends SeF₆ groups"}, {"frequency_cm-1": 257, "symmetry": "Eg", "relative_intensity": null, "raman_active": true, "kinetic_energy": "F 100%", "motion": "bends SeF₆ groups"}, {"frequency_cm-1": 338, "symmetry": "A2u (∥ c)", "relative_intensity": 43, "raman_active": false, "kinetic_energy": "Se 69%, F 26%"}, {"frequency_cm-1": 362, "symmetry": "Eu (⊥ c)", "relative_intensity": 100, "raman_active": false, "kinetic_energy": "Se 51%, F 48%", "motion": "stretches Se–F antisymmetrically"}, {"frequency_cm-1": 423, "symmetry": "Eg", "relative_intensity": null, "raman_active": true, "kinetic_energy": "F 100%", "motion": "stretches Se–F antisymmetrically"}, {"frequency_cm-1": 566, "symmetry": "A1g", "relative_intensity": null, "raman_active": true, "kinetic_energy": "F 100%", "motion": "stretches Se–F symmetrically"}]}}, "ground_state": {"method": "r²SCAN", "program": "dft", "energy_above_hull_meV_per_atom": 93, "magnetic_order": "none"}, "notes_on_the_results": {"notes": ["No line or strength counts as a value, since the structure is unstable.", "The Born charges, as means over directions and each element's atoms, are 2.75 for Sr, 4.74 for Se and −1.25 for F. A line's dipole needn't follow from the mean Born charges, since their principal values run from −2.64 to −0.47 for F.", "An imaginary frequency means that in r²SCAN the crystal would distort along that vibration. Moving the atoms along the vibration at 147i cm⁻¹ would lower the space group to Cm or C2, or further, depending on how its components are combined.", "The remaining notes are on the crystal's structure and ground state.", "The crystal's relaxation began in space group C2/m with 8 atoms in the primitive cell, and ended within 0.03 Å of the higher symmetry of space group R-3m."]}, "run_times": {"this_property": ["r²SCAN DFPT Γ-point phonons, permittivity and Born charges with their ground state (8 atoms, 96 k-points, further k-points of its own for the field's response): 11 s on 16 vCPUs (AMD EPYC)."]}}